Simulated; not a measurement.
{"material": "amorphous As₂₂Ge₁₅Se₄₄Te₁₉", "family": "selector and phase-change alloys", "design": {"base": "Se", "second": "As", "second_percent": 22, "third": "Ge", "third_percent": 15, "fourth": "Te", "fourth_percent": 19}, "nominal_atomic_percent": {"As": 22.0, "Ge": 15.0, "Se": 44.0, "Te": 19.0}, "method": "One cell of this glass, which learned potentials quenched from the melt and DFT then relaxed. One cell's values scatter about the glass's. The melts were cooled under a load, which was chosen to bring six trial glasses near their measured densities. So fast a quench leaves more disorder than a real glass has, and the composition may really crystallise or unmix. VASP then calculated the cells in r²SCAN+rVV10 at one k-point, without spin. A cell counts as relaxed if no force is over 0.15 eV/Å. A learned potential proposes how the ions follow a strain or a field, and directions in which it slides are pinned. That can leave one cell's modulus a fifth too high. The moduli are Voigt's averages, an upper bound. Neighbours are counted within 0.4 Å of the sum of their covalent radii but not across four-membered rings, and their means are over the atoms. The mean bond length averages each kind of bond's median. The formation energy is from the elements' crystals and molecules, whose runs had their own cutoff and k-meshes, with no correction. The electrons' responses are plain r²SCAN's. The spectrum is of independent electrons on a finer mesh, with the empty bands raised by HSE06's shift. Tauc's line is fitted where α is 100,000 to 400,000 per cm. The index is at 1550 nm, from that spectrum alone. The index leaves out the defects' absorption, below the Tauc gap or under 0.25 eV in r²SCAN. A nearly gapless cell's index can be a fifth from the others'.", "check_against_measurements": {"summary": "Against measurements on chalcogenide films and glasses, this method's mean error, and its root-mean-square error in a change, were: density 3% low and 4% (32 cases, and 1 with no value); Young's modulus 14% low and 20% (32 cases); index 7% high and 11% (18 cases); dielectric constant κ 4% high and 24% (8 cases, and 2 with no value); Tauc gap 22% low and 29% (27 cases). Over amorphous materials of all sorts, they were 1% high and 2% for 50 bond lengths, and 1% high and 13% for 53 coordination numbers. Between like materials the Tauc gap did no better than predicting no change. There were too few cases to judge dielectric constant κ. No formation energy or thermal conductivity was compared.", "properties": {"density": {"bar": "met", "least_change_taken_as_resolved": "10%"}, "Young's modulus": {"bar": "missed, with an error in a change of 20%, against a bar of 13% and 44% for predicting no change", "least_change_taken_as_resolved": "22%"}, "refractive index": {"bar": "missed, with an error in a change of 11%, against a bar of 3.5% and 22% for predicting no change", "least_change_taken_as_resolved": "13%"}, "mean bond length": {"bar": "missed, with an error in a change of 2.7% among films, against a bar of 2% and 22% for predicting no change", "least_change_taken_as_resolved": "4%"}, "mean coordination number": {"bar": "missed, with an error in a change of 13% (15% among films), against a bar of 10% and 69% for predicting no change", "least_change_taken_as_resolved": "17%"}}, "failed": {"Tauc gap, between like materials": "an error in a change of 29%, against a bar of 9% and 24% for predicting no change"}}, "atoms_in_the_cell": {"As": 22, "Ge": 15, "Se": 44, "Te": 19}, "density_g_per_cm3": 4.54, "youngs_modulus_gpa": 15.181, "mean_coordination": 2.52, "mean_bond_length_angstrom": 2.474, "formation_energy_ev_per_atom": -0.059, "bulk_modulus_gpa": 12.002, "shear_modulus_gpa": 5.888, "failures": [], "structure_from_the_learned_potential": {"cubic_cell_side_angstrom": 14.658, "positions_angstrom": {"As": [[5.512, 10.946, 0.666], [0.667, 11.931, 4.828], [6.939, 1.796, 1.204], [6.774, 10.801, 11.782], [2.545, 12.715, 8.034], [1.755, 10.335, 8.1], [7.887, 7.678, 2.639], [1.435, 13.408, 14.027], [7.059, 12.592, 10.122], [11.484, 6.457, 9.233], [11.844, 3.756, 4.98], [4.994, 2.443, 6.632], [10.8, 7.354, 5.97], [8.793, 5.999, 5.454], [0.076, 3.568, 6.813], [12.847, 12.672, 7.813], [11.067, 13.871, 10.387], [5.988, 11.445, 8.171], [4.91, 2.402, 2.59], [7.742, 8.922, 10.518], [9.989, 8.96, 2.852], [14.621, 6.134, 8.8]], "Ge": [[2.717, 5.107, 0.723], [10.852, 0.312, 13.771], [13.336, 13.077, 3.935], [0.106, 10.854, 1.306], [13.041, 9.211, 3.889], [3.339, 12.241, 11.107], [0.981, 3.128, 10.704], [7.334, 14.256, 6.388], [7.904, 10.241, 0.407], [2.702, 7.215, 6.809], [5.949, 13.655, 2.766], [2.021, 2.144, 13.427], [11.707, 1.299, 1.921], [1.123, 5.258, 4.03], [14.428, 7.134, 1.184]], "Se": [[11.013, 11.767, 9.26], [13.822, 5.384, 2.669], [12.975, 0.019, 9.151], [1.282, 6.589, 14.13], [6.519, 14.182, 0.507], [3.028, 3.607, 11.859], [1.754, 12.503, 1.645], [4.013, 0.279, 3.214], [3.306, 0.217, 13.872], [0.602, 6.876, 5.671], [9.926, 4.116, 6.422], [12.78, 2.166, 6.532], [7.656, 11.924, 6.5], [1.406, 3.066, 4.854], [12.138, 13.38, 12.546], [1.435, 13.231, 10.112], [6.842, 9.209, 8.302], [12.614, 11.344, 2.331], [13.956, 10.307, 5.906], [8.781, 11.246, 13.088], [3.084, 5.937, 2.93], [10.422, 2.338, 3.63], [8.586, 0.821, 7.88], [12.203, 7.475, 0.47], [1.615, 3.033, 0.935], [10.102, 9.531, 5.194], [9.103, 11.099, 2.268], [14.217, 5.001, 10.891], [2.777, 11.552, 13.298], [5.449, 11.346, 3.024], [2.278, 6.733, 9.125], [0.767, 8.915, 2.571], [3.204, 9.52, 6.376], [13.3, 8.051, 9.455], [9.132, 5.65, 3.051], [0.038, 1.584, 12.246], [4.518, 5.928, 5.981], [8.338, 7.874, 0.272], [9.903, 7.866, 8.143], [5.144, 13.816, 10.881], [14.453, 10.313, 13.651], [11.87, 2.369, 14.453], [10.384, 14.092, 1.254], [5.036, 0.05, 6.734]], "Te": [[9.893, 2.485, 10.792], [0.812, 13.965, 6.498], [6.107, 7.114, 11.619], [4.38, 8.617, 0.887], [12.003, 9.678, 13.738], [8.63, 0.77, 12.504], [11.422, 13.41, 5.652], [5.798, 2.774, 13.657], [4.031, 8.508, 12.777], [10.765, 6.622, 11.761], [5.711, 5.794, 8.279], [8.673, 4.894, 11.603], [6.912, 3.089, 8.326], [1.653, 2.165, 8.39], [6.459, 3.177, 4.582], [14.07, 0.512, 2.574], [8.085, 14.515, 3.893], [5.255, 5.244, 0.032], [3.644, 9.954, 9.951]]}}, "structure_relaxed_by_dft": {"cubic_cell_side_angstrom": 14.673, "positions_angstrom": {"As": [[5.431, 10.985, 0.685], [0.64, 11.919, 4.84], [7.031, 1.729, 1.204], [6.7, 10.734, 11.658], [2.552, 12.772, 8.052], [1.75, 10.407, 8.136], [7.74, 7.698, 2.746], [1.432, 13.402, 14.097], [7.047, 12.56, 10.052], [11.536, 6.723, 9.331], [11.894, 3.91, 5.103], [5.007, 2.506, 6.659], [10.834, 7.438, 6.012], [8.794, 6.099, 5.549], [0.17, 3.642, 6.873], [12.88, 12.626, 7.816], [11.107, 13.806, 10.408], [5.914, 11.459, 8.118], [4.95, 2.368, 2.557], [7.691, 8.905, 10.331], [9.871, 8.917, 2.753], [14.523, 6.304, 8.753]], "Ge": [[2.722, 5.081, 0.665], [10.836, 0.298, 13.841], [13.344, 13.085, 3.909], [0.07, 10.808, 1.312], [12.913, 9.203, 3.954], [3.332, 12.306, 11.171], [0.993, 3.128, 10.659], [7.376, 14.32, 6.458], [7.799, 10.212, 0.341], [2.672, 7.238, 6.752], [6.066, 13.606, 2.839], [2.047, 2.109, 13.39], [11.751, 1.405, 1.941], [1.148, 5.271, 4.002], [14.46, 7.098, 1.161]], "Se": [[11.119, 11.672, 9.352], [13.894, 5.287, 2.6], [13.028, 14.641, 9.157], [1.274, 6.558, 14.087], [6.637, 14.107, 0.566], [3.072, 3.53, 11.802], [1.726, 12.461, 1.707], [4.098, 0.238, 3.187], [3.323, 0.174, 13.896], [0.566, 6.918, 5.585], [9.853, 4.147, 6.45], [12.853, 2.279, 6.603], [7.695, 11.969, 6.565], [1.494, 3.127, 4.916], [12.139, 13.388, 12.616], [1.444, 13.304, 10.142], [6.621, 9.14, 8.18], [12.586, 11.298, 2.357], [13.931, 10.313, 5.946], [8.719, 11.07, 12.984], [3.124, 5.882, 2.889], [10.517, 2.557, 3.627], [8.618, 0.875, 7.956], [12.203, 7.411, 0.543], [1.648, 2.995, 0.889], [10.246, 9.62, 5.086], [9.127, 11.106, 2.097], [14.204, 4.965, 10.77], [2.72, 11.529, 13.332], [5.523, 11.28, 3.066], [2.222, 6.715, 9.047], [0.742, 8.871, 2.558], [3.166, 9.569, 6.382], [13.407, 8.209, 9.733], [9.094, 5.712, 3.154], [0.054, 1.572, 12.206], [4.551, 6.002, 5.995], [8.179, 7.816, 0.353], [9.976, 8.128, 8.161], [5.196, 13.803, 10.996], [14.414, 10.264, 13.669], [11.834, 2.398, 14.439], [10.434, 14.168, 1.369], [5.063, 0.103, 6.775]], "Te": [[10.065, 2.407, 10.844], [0.71, 13.948, 6.559], [6.232, 7.081, 11.621], [4.313, 8.647, 0.878], [11.987, 9.564, 13.758], [8.659, 0.697, 12.462], [11.424, 13.398, 5.635], [5.964, 2.726, 13.625], [4.082, 8.419, 12.797], [10.707, 6.669, 11.818], [5.54, 5.873, 8.411], [8.757, 4.818, 11.364], [6.952, 3.251, 8.293], [1.677, 2.117, 8.373], [6.456, 3.21, 4.591], [14.103, 0.511, 2.556], [8.17, 14.556, 3.967], [5.272, 5.149, 14.657], [3.615, 10.028, 9.996]]}}, "run_times": ["melt and quench on a learned NEP in LAMMPS, and an anneal on PET-MAD-S 1.6, 6 runs (100 atoms): 754 to 1,380 s each on 4 vCPUs (AMD EPYC).", "r²SCAN+rVV10 relaxation in VASP, 6 runs (100 atoms): 499 to 1,626 s each on 16 vCPUs (AMD EPYC).", "r²SCAN response to a field in VASP, 4 runs (100 atoms): 1,269 to 2,968 s each on 16 vCPUs (AMD EPYC, Intel Xeon).", "r²SCAN+rVV10 force constants in VASP, 4 runs (100 atoms): 505 to 606 s each on 16 vCPUs (AMD EPYC, Intel Xeon).", "r²SCAN+rVV10 elastic constants in VASP, 6 runs (100 atoms): 985 to 1,586 s each on 16 vCPUs (AMD EPYC, Intel Xeon).", "HSE06 levels in VASP, 4 runs (100 atoms): 171 to 206 s each on 16 vCPUs (AMD EPYC, Intel Xeon).", "r²SCAN optical spectrum in VASP, 4 runs (100 atoms): 473 to 703 s each on 16 vCPUs (AMD EPYC, Intel Xeon)."]}